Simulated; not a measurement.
{"formula": "C18H16MnN5O4", "space_group": "P-1", "property": "dielectric response", "method": {"name": "r²SCAN+rVV10 finite displacements for the vibrations and the Born charges, by forces and Berry phases, and HSE06 perturbation theory for the electronic permittivity, at 0 K, in its magnetic order", "program": "dft", "known_error": "In our tests of this method on magnetic insulators in which HSE06 gave a value, most of them with a U, the electronic permittivity was typically 5% from the measured one (12 crystals, whose mean errors reached 10%), and the static one typically 7% (15, many measured at room temperature, whose mean errors reached 21%), but no tested crystal was molecular or hydrogen-bonded or was made of layers or chains."}, "notes": ["Perturbation theory here doesn't take r²SCAN with spin, so the electronic permittivity is HSE06's, on the same structure.", "Harmonic stretches of bonds to H lie several per cent above the real ones.", "Any group that turns in the real crystal, and would add to the static permittivity, is held here in one orientation.", "The indices and the reflectance, at normal incidence, hold well below the gap and above the vibrations, and the polarisability is by Clausius and Mossotti's relation. A single permittivity is a mean over directions, and the single index and the reflectance follow from the mean electronic permittivity. The principal indices are listed lowest first, and the birefringence is their spread.", "Tensors have x along a and y in the plane of a and b, and a Born tensor is that of the atom at its site's listed position, with a row for each direction of the field. An element's sites are numbered in the structure's order.", "The listed frequencies are harmonic, at Γ and transverse, with each degenerate set given once. Stability away from Γ wasn't calculated.", "The remaining notes are on the crystal's structure and ground state.", "r²SCAN makes azides too stable beside N₂. So an azide can seem stable though the real one would release energy by giving off N₂.", "Without a U, the gap in r²SCAN+rVV10 of a compound with moments on an open d shell can be several times too narrow.", "r²SCAN+rVV10 can choose the wrong magnetic order, or give one to a crystal that really has none."], "structure": {"cell": {"a": 6.226, "b": 6.582, "c": 11.727, "alpha": 79.23, "beta": 82.77, "gamma": 60.38}, "sites": [["Mn", "1a", 0, 0, 0], ["C", "2i", 0.018, 0.9569, 0.7533], ["C", "2i", 0.1428, 0.0946, 0.7168], ["C", "2i", 0.1814, 0.158, 0.5979], ["C", "2i", 0.1542, 0.2525, 0.1407], ["C", "2i", 0.1719, 0.2484, 0.2702], ["C", "2i", 0.2376, 0.1567, 0.801], ["C", "2i", 0.3122, 0.2789, 0.5611], ["C", "2i", 0.3731, 0.2776, 0.761], ["C", "2i", 0.4093, 0.3366, 0.6436], ["O", "2i", 0.0394, 0.1233, 0.3283], ["O", "2i", 0.2124, 0.1025, 0.9133], ["N", "1e", 0.5, 0.5, 0], ["N", "2i", 0.0421, 0.1018, 0.1408], ["N", "2i", 0.3266, 0.6272, 0.0529], ["H", "2i", 0.0358, 0.4293, 0.0964], ["H", "2i", 0.1077, 0.1093, 0.5351], ["H", "2i", 0.0795, 0.4223, 0.2972], ["H", "2i", 0.3409, 0.3257, 0.4692], ["H", "2i", 0.3333, 0.1805, 0.0942], ["H", "2i", 0.36, 0.1476, 0.3002], ["H", "2i", 0.4513, 0.319, 0.8252], ["H", "2i", 0.5155, 0.4285, 0.6155]], "relaxed_in": "r²SCAN+rVV10", "starting_structure": "a measured one from the Crystallography Open Database"}, "values": {"static_permittivity": 4.97, "electronic_permittivity": 3.11, "ionic_permittivity": 1.86, "refractive_index": 1.76, "principal_refractive_indices": [1.6, 1.76, 1.917], "birefringence": 0.317, "reflectance_below_the_gap": 0.076, "electronic_polarisability_Å3_per_formula_unit": 40.4, "static_permittivity_tensor": [[4.48, -1.32, -0.4], [-1.32, 6.27, 0], [-0.4, 0, 4.17]], "electronic_permittivity_tensor": [[3.13, 0.3, -0.32], [0.3, 2.76, 0], [-0.32, 0, 3.45]], "born_charges_e": [{"site": "Mn", "mean": 3.41, "tensor": [[2.72, -0.74, -0.24], [-0.5, 3.42, -0.54], [-1.35, 0.29, 4.07]]}, {"site": "C1", "mean": 1.62, "tensor": [[1.98, 1.11, -0.03], [1.04, 0.95, 0.15], [-0.26, 0.01, 1.92]]}, {"site": "C2", "mean": -0.58, "tensor": [[-0.8, -0.36, 0.47], [-0.39, -0.39, 0.26], [-0.21, -0.1, -0.55]]}, {"site": "C3", "mean": 0.19, "tensor": [[0.34, 0.24, -0.56], [0.27, -0.01, -0.31], [-0.05, -0.01, 0.24]]}, {"site": "C4", "mean": 0.22, "tensor": [[0.42, 0.11, -0.01], [0.17, 0.34, -0.06], [0.03, 0.01, -0.09]]}, {"site": "C5", "mean": 0.47, "tensor": [[0.76, 0.2, -0.11], [0.19, 0.48, -0.08], [0.02, -0.02, 0.16]]}, {"site": "C6", "mean": 1.01, "tensor": [[0.33, 0.13, -0.35], [0.08, 0.23, -0.14], [-0.4, -0.32, 2.48]]}, {"site": "C7", "mean": -0.38, "tensor": [[-0.69, -0.25, -0.02], [-0.26, -0.41, -0.01], [-0.09, -0.04, -0.05]]}, {"site": "C8", "mean": -0.42, "tensor": [[-0.21, 0.02, 0.04], [0.03, -0.27, -0.02], [0.55, 0.27, -0.77]]}, {"site": "C9", "mean": 0.23, "tensor": [[0.21, 0.16, 0.26], [0.17, -0.04, 0.18], [0.13, 0.09, 0.51]]}, {"site": "O1", "mean": -1.16, "tensor": [[-1.38, -0.73, -0.37], [-0.66, -0.81, -0.31], [-0.45, -0.42, -1.31]]}, {"site": "O2", "mean": -1.59, "tensor": [[-1.08, -0.08, 0.65], [-0.11, -0.69, 0.28], [1.16, 0.5, -2.99]]}, {"site": "N1", "mean": 1.32, "tensor": [[1.0, -1.29, -1.3], [-1.82, 2.2, 2.24], [-0.84, 1.14, 0.77]]}, {"site": "N2", "mean": -1.09, "tensor": [[-0.88, -0.16, 0.22], [-0.22, -0.69, 0.04], [0.1, -0.16, -1.69]]}, {"site": "N3", "mean": -1.44, "tensor": [[-1.19, 0.99, 0.51], [1.17, -2.25, -0.94], [0.41, -0.61, -0.87]]}, {"site": "H1", "mean": 0.04, "tensor": [[0.01, -0.01, -0.04], [-0.02, 0, 0.05], [-0.05, 0.11, 0.1]]}, {"site": "H2", "mean": 0.15, "tensor": [[0.12, -0.03, -0.03], [-0.03, 0.15, 0], [-0.07, -0.04, 0.19]]}, {"site": "H3", "mean": 0.02, "tensor": [[-0.04, -0.06, -0.03], [-0.08, 0.03, -0.06], [0.01, -0.09, 0.05]]}, {"site": "H4", "mean": 0.05, "tensor": [[0.12, -0.02, 0.07], [-0.04, 0.19, 0.04], [0.08, 0.04, -0.17]]}, {"site": "H5", "mean": 0.07, "tensor": [[0.03, -0.06, 0.05], [-0.04, 0.05, -0.05], [0.09, -0.04, 0.13]]}, {"site": "H6", "mean": -0.01, "tensor": [[-0.09, -0.05, -0.05], [-0.06, 0.03, 0.05], [-0.08, 0.08, 0.04]]}, {"site": "H7", "mean": 0.18, "tensor": [[0.21, -0.02, 0.08], [0.04, 0.19, 0.05], [0.12, 0.03, 0.12]]}, {"site": "H8", "mean": 0.05, "tensor": [[-0.06, -0.11, 0.04], [-0.11, 0.1, 0.02], [0.06, 0.01, 0.12]]}], "infrared_active_frequencies_cm-1": [46, 98, 112, 126, 131, 139, 153, 186, 218, 240, 243, 305, 318, 324, 361, 412, 442, 462, 539, 579, 625, 643, 653, 680, 695, 757, 763, 788, 853, 875, 887, 939, 957, 977, 996, 1000, 1051, 1061, 1096, 1121, 1160, 1177, 1210, 1249, 1275, 1288, 1312, 1360, 1373, 1421, 1462, 1489, 1498, 1515, 1565, 1617, 1634, 2099, 3064, 3096, 3115, 3148, 3157, 3161, 3184, 3197], "permittivity_that_each_adds": [0.05, 0.02, 0.73, 0.06, 0.0, 0.53, 0.05, 0.03, 0.01, 0.01, 0.0, 0.01, 0.01, 0.01, 0.03, 0.02, 0.02, 0.01, 0.0, 0.01, 0.0, 0.0, 0.01, 0.01, 0.01, 0.01, 0.01, 0.0, 0.0, 0.02, 0.0, 0.01, 0.0, 0.0, 0.0, 0.0, 0.0, 0.0, 0.01, 0.0, 0.0, 0.0, 0.0, 0.0, 0.01, 0.01, 0.01, 0.0, 0.01, 0.01, 0.01, 0.0, 0.0, 0.0, 0.0, 0.0, 0.03, 0.03, 0.0, 0.0, 0.0, 0.0, 0.0, 0.0, 0.0, 0.0], "other_optical_frequencies_cm-1": [50, 58, 110, 128, 135, 158, 184, 194, 210, 229, 238, 250, 304, 313, 392, 419, 458, 540, 573, 630, 672, 696, 760, 762, 783, 856, 876, 893, 937, 954, 967, 999, 1001, 1049, 1062, 1099, 1122, 1163, 1183, 1210, 1254, 1281, 1290, 1315, 1363, 1364, 1375, 1420, 1465, 1489, 1499, 1512, 1571, 1620, 1651, 3062, 3096, 3115, 3149, 3157, 3161, 3183, 3199], "highest_polar_longitudinal_frequency_cm-1": 3197}, "ground_state": {"method": "r²SCAN+rVV10", "program": "dft", "energy_above_hull_meV_per_atom": 254, "magnetic_order": "antiferromagnetic"}, "notes_on_the_results": {"notes": ["Of the 1.86 that the ions add to the mean permittivity, 0.73 comes from the vibration at 112 cm⁻¹ (kinetic energy 43% Mn, 29% C, 11% O and 10% N) and 0.53 from that at 139 cm⁻¹ (54% N and 25% C). The polar vibrations' mean frequency, weighted by what each adds and taken over inverse squares, is 138 cm⁻¹. That leaves out those under 112 cm⁻¹, which together add only 0.07.", "The lowest optical vibration's kinetic energy is 41% C, 24% Mn, 17% O and 12% N, and the highest one's 91% H.", "The structure's symmetry forbids piezoelectricity.", "For comparison, the crystal was relaxed again and calculated wholly in PBEsol, with a U of 3.9 eV on Mn, without dispersion forces. Its volume there is 10.4% larger. Its gap on the k-mesh is then 1.53 eV. That gives a mean electronic permittivity of 3.05 and a static one of 4.96, with the lowest vibration at 30 cm⁻¹. That relaxation, and any run in PBEsol with phonons or Berry phases, count in this record's times, but not in its values.", "The remaining notes are on the crystal's structure and ground state.", "Its volume ends 6% smaller than in the measured structure from which it began. The calculation leaves out thermal and zero-point expansion."]}, "run_times": {"this_property": ["r²SCAN+rVV10 finite-difference Γ-point phonons with their ground state (88 atoms, 24 k-points, spin-polarised): 2.6 h on 16 vCPUs (Intel Xeon).", "r²SCAN+rVV10 single point with Berry-phase polarisation, 133 runs (88 atoms, 45 k-points, spin-polarised): 14 s to 3.3 min each on 16 vCPUs, summing to 3.2 h.", "HSE06 single point (88 atoms, 8 k-points, spin-polarised): 2.4 min on 16 vCPUs (Intel Xeon).", "HSE06 DFPT permittivity and Born charges with their ground state (88 atoms, 8 k-points, further k-points of its own for the field's response, spin-polarised): 25 min on 32 vCPUs (Intel Xeon).", "PBEsol+U single point, 2 runs (88 atoms, 12 k-points, spin-polarised): 13 to 14 s each on 16 vCPUs (AMD EPYC).", "PBEsol+U search for the lowest filling of the orbitals (88 atoms, 6 k-points, spin-polarised, light settings): 17 s on 16 vCPUs (AMD EPYC).", "PBEsol+U relaxation, 2 runs (88 atoms, spin-polarised): 35 s (54 k-points, 2 steps) and 82 s (12 k-points, 17 steps) on 16 vCPUs (AMD EPYC).", "PBEsol+U single point with band energies, 2 runs (88 atoms, 54 k-points, spin-polarised): 78 s (bands at 83 k-points) and 2.5 min (bands at 45 k-points) on 16 vCPUs.", "PBEsol+U DFPT Γ-point phonons, permittivity and Born charges with their ground state (88 atoms, 20 k-points, further k-points of its own for the field's response, spin-polarised): 40 min on 16 vCPUs (Intel Xeon).", "Together these used 119 vCPU-hours."]}}